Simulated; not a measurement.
{"formula": "La2Pd3AgSb4", "space_group": "P-4m2", "property": "relaxed structure and formation energy", "method": {"name": "r²SCAN", "program": "dft", "known_error": "On compounds other than oxides and halides in our tests, it missed measured formation enthalpies by 0.06 eV per atom and volumes by 1.6% on average. Its competing phases and elements may have used any of our builds. Put on one zero, their energies agreed within 0.13 meV per atom in nine of ten, but about one magnetic run in fifty ended in another state."}, "notes": ["A learned potential took the relaxation's first steps, and DFT finished it. No distortion of lower symmetry was looked for, except any that an order of spins or orbitals brings, so the crystal may be unstable against one.", "The values with spin–orbit coupling rest on a further run, with no atom moved. All the others leave it out.", "The hull is built from a list of measured and predicted phases of these elements, in the same method. Most of those were relaxed by a learned potential and then loosely by DFT, which in a few left the potential's cell as it was.", "In our tests the cohesive energies of 22 transition metals missed by 0.4 eV per atom on average, and a compound carries its elements' errors in proportion.", "The states at the Fermi level are averaged over about 0.1 eV.", "A label such as Pd1 counts that element's sites, in the structure's order.", "Our list of phases has no other structure of this formula, so none was compared."], "values": {"formation_energy_eV_per_atom": -0.855, "energy_above_hull_meV_per_atom": 32, "cohesive_energy_eV_per_atom": 4.18, "band_gap_eV": 0.0, "states_at_fermi_level_per_eV_per_atom": 0.36, "unenhanced_sommerfeld_coefficient_mJ_per_K2_per_mol_of_atoms": 0.84, "density_g_per_cm3": 8.44, "volume_Å3_per_atom": 23.45, "magnetic_order": "none", "formation_energy_with_spin_orbit_eV_per_atom": -0.851, "band_gap_with_spin_orbit_eV": 0.0, "states_at_fermi_level_with_spin_orbit_per_eV_per_atom": 0.36, "dimensions_of_bonding": 3, "is_polar": false, "nearest_neighbours_Å": {"Pd–Sb": 2.61, "Ag–Sb": 2.75, "La–Sb": 3.51}, "neighbours": {"La": "8 Sb (4 at 3.51 and 4 at 3.59 Å), 6 Pd (2 at 3.53 and 4 at 3.59 Å) and 2 Ag at 3.53 Å [1 more Sb at 4.11 Å]", "Pd1": "4 Sb at 2.75 Å, 4 Ag at 3.30 Å and 4 La at 3.53 Å", "Pd2": "5 Sb (1 at 2.61 and 4 at 2.68 Å) and 4 La at 3.59 Å", "Ag": "4 Sb at 2.75 Å, 4 Pd at 3.30 Å and 4 La at 3.53 Å", "Sb1 and Sb2": "4 Pd at 2.68 Å, 4 Sb at 3.30 Å and 4 La at 3.59 Å", "Sb3": "3 Pd (1 at 2.61 and 2 at 2.75 Å), 2 Ag at 2.75 Å and 4 La at 3.51 Å [1 more La at 4.11 Å]"}, "lowest_mixture_of_other_formulas": [{"formula": "LaPd2Sb2", "space_group": "P4/nmm", "share_of_atoms": 0.75, "formation_energy_eV_per_atom": -0.955, "structure_is_from": "the Materials Project"}, {"formula": "LaAgSb2", "space_group": "P4/nmm", "share_of_atoms": 0.2, "formation_energy_eV_per_atom": -0.852, "structure_is_from": "the Materials Project"}, {"formula": "Ag", "share_of_atoms": 0.05}], "energy_above_that_mixture_meV_per_atom": 32}, "structure": {"cell": {"a": 4.67, "c": 10.754}, "sites": [["La", "2g", 0, 0.5, 0.2465], ["Pd", "1a", 0, 0, 0], ["Pd", "2g", 0, 0.5, 0.6221], ["Ag", "1b", 0.5, 0.5, 0], ["Sb", "1c", 0.5, 0.5, 0.5], ["Sb", "1d", 0, 0, 0.5], ["Sb", "2g", 0, 0.5, 0.8647]], "relaxed_in": "r²SCAN", "before_relaxation": {"source": "a calculated one from the Alexandria database", "space_group": "P-4m2", "cell": {"a": 4.66, "c": 10.933}, "sites": [["La", "2g", 0, 0.5, 0.2456], ["Pd", "1a", 0, 0, 0], ["Pd", "2g", 0, 0.5, 0.6254], ["Ag", "1b", 0.5, 0.5, 0], ["Sb", "1c", 0.5, 0.5, 0.5], ["Sb", "1d", 0, 0, 0.5], ["Sb", "2g", 0, 0.5, 0.8644]]}}, "notes_on_the_results": {"notes": ["The formation energy is relative to double hcp La, fcc Pd (ferromagnetic in r²SCAN, unlike the real metal; the moments lower that metal by about 10 meV per Pd atom), fcc Ag and rhombohedral Sb.", "No lower state came from starting with parallel spins."]}, "run_times": {"relaxation_and_ground_state": ["The learned potential PET-MAD, first guess at the structure, which DFT may not use (10 atoms): 9 s on 4 vCPUs (Intel Xeon).", "r²SCAN single point, 5 runs (10 atoms): from 13 s (128 k-points, light settings) to 33 s (384 k-points) on 4 vCPUs (AMD EPYC), summing to 1.9 min.", "r²SCAN relaxation (10 atoms, 192 k-points, 5 steps): 22 s on 16 vCPUs (AMD EPYC).", "r²SCAN single point with band energies (10 atoms, 196 k-points, bands at 111 k-points): 17 s on 16 vCPUs (AMD EPYC).", "r²SCAN single point with density of states (10 atoms, 72 k-points, 576-point k-mesh for the density of states): 39 s on 4 vCPUs (Intel Xeon).", "r²SCAN+SOC single point with density of states (10 atoms, 72 k-points, 576-point k-mesh for the density of states): 29 s on 16 vCPUs (AMD EPYC).", "Together these used 29 vCPU-minutes."]}}